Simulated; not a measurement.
{"property": "binding energies and charge levels of a defect pair", "host": "α-quartz SiO₂", "formula": "SiO2", "space_group": "P3_221", "defect": "S on a site of O next to an interstitial K", "symbol": "S_O–K_i", "method": "The defects' values and the gaps are calculated by DFT, and not measured. The main ones are the hybrid HSE06's, with PBE0's and r²SCAN's beside them where those were obtained. The program is the DFT code, a plane-wave PAW code, at 420 eV, with one mean-value k-point in each supercell. In every functional the cell is held at r²SCAN's lattice, and the host's sites and the distances between them are r²SCAN's. At each charge r²SCAN relaxed many starts in the small cell (sites, bonds made or broken, spins and random moves), and the best of those in the main cell. HSE06 then relaxed the best few at the charges that might be stable, with further starts where a carrier might settle on one atom. PBE0, whose gap is wider, relaxed HSE06's lowest states again. Charged cells have Kumagai and Oba's correction (Phys. Rev. B 89, 195205), by our own code, with the static permittivity. Band edges are the perfect crystal's in the same functional, a hybrid's from a coarse mesh plus r²SCAN's change to a fine one, and they aren't shifted to the measured gap. As a check of the size, r²SCAN's lowest structures were relaxed again in the large cell. There is no spin–orbit coupling, dispersion term or vibrational energy. Each run's spin is collinear and fixed. Open shells with no net spin were tried only on dangling bonds in a covalent crystal, or where some moments had turned over by themselves. Holes on separate anions were mostly tried only with parallel spins, so their net spin is undecided.", "known_error": "Against 60 measured levels of pairs, most of them in Si and none a deep one in an oxide, this method's HSE06 missed by 0.09 eV on average and by at most 0.42, so close levels or spins may be in the wrong order, and 14 of the 60 came out metastable or at or beyond a band's edge. Against 18 measured binding energies HSE06 missed by 0.21 eV on average and by at most 0.74, nearly always binding too strongly. Other functionals' values weren't checked against measurements. Levels in wide-gap oxides and nitrides are probably less sure, since they move with the share of exact exchange. The large cell moved about 95% of r²SCAN's levels and bindings by 0.09 eV or less, though it tends to move a layered host's further. Searching 61 defects again, with three times the random moves, found a lower state in HSE06 for 5 of them, by 0.2 to 0.5 eV, and at 7 of 183 stable charges.", "definitions": "The two parts are nearest neighbours of their kinds of site, and an interstitial lies beside its partner or on an atom beside it. A binding energy is the separate parts' energy less the pair's, so it's positive where they attract. At a fixed charge the parts share it in the cheapest way that their counted states allow, which may leave a hole (h⁺) or an electron (e⁻) to the crystal. At a given Fermi level each has its own stable charge, and electrons come and go at that level. A neutral defect is the lowest of its neutral state and its charged ones with their carriers given to the crystal, at the band's edge or self-trapped. Each charge has the lowest sites, shape and spin that were found for it, so a level may join states on unlike sites. Levels are thermodynamic. Stable charges, structures and unlabelled values are HSE06's. A level at or just beyond an edge is of a localised state, and may lie inside the real gap, above all where HSE06's is too narrow. Another functional's values are for the same charges, from its own valence band, and may lie outside its own gap. They're left out where no such state was obtained in it, or its lowest isn't counted. A state isn't counted if a carrier has over 30% of its weight spread on the far half of the atoms, so shallow, hydrogen-like levels are missing, and such a donor or acceptor shows as charged across the gap. Nor is one in which the host breaks down at an extreme charge, by joining its anions with more holes than the parts bring or by further atoms leaving their sites, though most that have a milder charge's shape do count, as do most pairs with v_O at +2. Such states weren't searched in full. A state's energy is its cell's less the perfect cell's, with its electrons exchanged at the valence band's top and no reservoir for its atoms. Its nearest atoms are in Å from its middle. An atom's moment is the spin in its share of the cell, which can be a neighbour's dangling bond's. A small v is a vacancy.", "notes_with_values_in_HSE06_unless_they_name_another_method": ["Some of these results are doubtful; see the notes after them."], "band_gap_eV": {"HSE06": 7.78, "PBE0": 8.55, "r2SCAN": 6.6}, "binding_energies": {"at_fixed_charge": [{"reaction": "S_O(+1) + K_i(+1) → S_O–K_i(+2)", "binding_eV": {"HSE06": -0.99, "PBE0": -0.99, "r2SCAN": -0.97, "r2SCAN_in_the_large_cell": -0.85}}, {"reaction": "S_O(0) + K_i(+1) → S_O–K_i(+1)", "binding_eV": {"HSE06": 0.01, "PBE0": 0.02, "r2SCAN": 0.01}}, {"reaction": "S_O(0) + K_i(-1) → S_O–K_i(-1)", "binding_eV": {"HSE06": 0.67, "PBE0": 0.67, "r2SCAN": 0.6, "r2SCAN_in_the_large_cell": 0.61}}], "by_fermi_level_in_HSE06": [{"fermi_level": "the valence band's top", "reaction": "S_O(+2) + K_i(+1) + e⁻ → S_O–K_i(+2)", "doubt": "Undecided, since in HSE06 it would move by +0.6 eV with the rearranged states that aren't counted.", "binding_eV": {"HSE06": -1.04}}, {"fermi_level": "mid-gap", "reaction": "S_O(0) + K_i(+1) → S_O–K_i(+1)", "binding_eV": {"HSE06": 0.01}}, {"fermi_level": "the conduction band's bottom", "reaction": "S_O(0) + K_i(-1) → S_O–K_i(-1)", "binding_eV": {"HSE06": 0.67}}], "between_neutral_defects_in_HSE06": {"binding_eV": {"HSE06": 0.39}, "with_their_carriers_in_the_crystal": []}}, "stable_charges_in_HSE06": [2, 1, -1], "charge_transition_levels": [{"transition": "(+2/+1)", "above_valence_band_eV": {"HSE06": 0.54, "PBE0": 0.94, "r2SCAN": -0.2}, "below_conduction_band_in_HSE06_eV": 7.24}, {"transition": "(+1/-1)", "above_valence_band_eV": {"HSE06": 6.25, "PBE0": 6.65, "r2SCAN": 5.42}, "below_conduction_band_in_HSE06_eV": 1.53}], "levels_of_metastable_charges_between": [{"transition": "(+1/0)", "above_valence_band_eV": {"HSE06": 7.1, "r2SCAN": 6.15}, "below_conduction_band_in_HSE06_eV": 0.68}, {"transition": "(0/-1)", "above_valence_band_eV": {"HSE06": 5.41, "r2SCAN": 4.68}, "below_conduction_band_in_HSE06_eV": 2.38}], "parts_alone": {"S_O": {"stable_charges_in_HSE06": [2, 1, 0], "charge_transition_levels": [{"transition": "(+2/+1)", "above_valence_band_eV": {"HSE06": 0.05, "PBE0": 0.44, "r2SCAN": -0.95, "r2SCAN_in_the_large_cell": -1.18}, "below_conduction_band_in_HSE06_eV": 7.74}, {"transition": "(+1/0)", "above_valence_band_eV": {"HSE06": 1.55, "PBE0": 1.94, "r2SCAN": 0.78, "r2SCAN_in_the_large_cell": 0.77}, "below_conduction_band_in_HSE06_eV": 6.23}], "levels_at_or_just_beyond_an_edge_in_HSE06": [{"transition": "(0/-1)", "above_valence_band_eV": {"HSE06": 8.1, "PBE0": 8.5, "r2SCAN": 7.15, "r2SCAN_in_the_large_cell": 7.15}, "below_conduction_band_in_HSE06_eV": -0.31, "below_conduction_band_in_PBE0_eV": 0.05}]}, "K_i": {"stable_charges_in_HSE06": [1, -1], "charge_transition_levels": [{"transition": "(+1/-1)", "above_valence_band_eV": {"HSE06": 6.58, "PBE0": 6.98, "r2SCAN": 5.71, "r2SCAN_in_the_large_cell": 5.63}, "below_conduction_band_in_HSE06_eV": 1.2}], "levels_of_metastable_charges_between": [{"transition": "(+1/0)", "above_valence_band_eV": {"HSE06": 7.47, "r2SCAN": 6.52}, "below_conduction_band_in_HSE06_eV": 0.31}, {"transition": "(0/-1)", "above_valence_band_eV": {"HSE06": 5.69, "r2SCAN": 4.91}, "below_conduction_band_in_HSE06_eV": 2.09}]}}, "states": [{"method": "HSE06", "charge": 2, "stable_for_fermi_levels_eV": [0.0, 0.54], "net_spin_μB": 1, "structure": "One K lies between the sites, with 7 O at 2.41 to 2.98 Å, 2 Si at 2.92 to 3.09 Å and 1 S at 2.98 Å. One S lies 0.90 Å from a 2-fold site of O, with 2 Si at 2.21 to 2.25 Å, 3 O at 2.68 to 2.85 Å and 1 K at 2.98 Å. Those two atoms are 2.98 Å apart. Its largest moments, in μB, are 0.79 on S.", "energy_eV": {"HSE06": -1876.615}, "of_which_Kumagai_Oba_correction_eV": 1.857, "nearest_atoms": ["K -0.42 -0.93 1.08", "S 0.42 0.93 -1.08", "Si 1.48 -0.98 -1.42", "Si 0.16 2.09 0.83", "O -1.08 -3.23 1.43", "O -0.37 3.35 0.04"], "next_state_found": {"method": "HSE06", "higher_by_eV": {"HSE06": 0.05}, "net_spin_μB": 1, "structure": "One K lies between the sites, with 7 O at 2.40 to 2.97 Å, 2 Si at 2.96 to 3.07 Å and 1 S at 3.00 Å. One S lies 0.86 Å from a 2-fold site of O, with 2 Si at 2.20 to 2.25 Å, 4 O at 2.74 to 2.84 Å and 1 K at 3.00 Å. Those two atoms are 3.00 Å apart. Its largest moments, in μB, are 0.79 on S."}}, {"method": "HSE06", "charge": 1, "stable_for_fermi_levels_eV": [0.54, 6.25], "net_spin_μB": 0, "structure": "One K lies between the sites, with 7 O at 2.41 to 2.92 Å, 1 S at 2.84 Å and 2 Si at 2.89 to 2.99 Å. One S lies 0.62 Å from a 2-fold site of O, with 2 Si at 2.10 to 2.11 Å and 1 K at 2.84 Å. Those two atoms are 2.84 Å apart.", "energy_eV": {"HSE06": -1876.071}, "of_which_Kumagai_Oba_correction_eV": 0.579, "nearest_atoms": ["K -0.26 -0.77 1.16", "S 0.26 0.77 -1.16", "Si 1.59 -0.82 -1.50", "Si 0.42 2.06 0.50", "O -0.79 -3.12 1.26"]}, {"method": "HSE06", "charge": 0, "stable_for_fermi_levels_eV": null, "net_spin_μB": 1, "structure": "One Si lies between the sites, with 3 O at 1.59 to 1.65 Å. One K lies between the sites, with 8 O at 2.45 to 3.09 Å, 1 S at 2.74 Å and 3 Si at 2.94 to 3.16 Å. One S lies 0.86 Å from a 2-fold site of O, with 1 Si at 2.00 Å and 1 K at 2.74 Å. A 4-fold site of Si is empty, 1.32 Å from the Si, 2.38 Å from the K and 1.99 Å from the S. Its largest moments, in μB, are 0.61 on Si.", "energy_eV": {"HSE06": -1868.972}, "of_which_Kumagai_Oba_correction_eV": 0}, {"method": "HSE06", "charge": -1, "stable_for_fermi_levels_eV": [6.25, 7.78], "net_spin_μB": 0, "structure": "One Si lies between the sites, with 3 O at 1.61 to 1.69 Å and 1 Si at 2.52 Å. One K lies between the sites, with 7 O at 2.50 to 3.19 Å, 1 S at 2.71 Å and 1 Si at 2.97 Å. One S lies between the sites, with 1 Si at 1.99 Å and 1 K at 2.71 Å. A 4-fold site of Si is empty, 1.90 Å from the Si, 1.77 Å from the K and 2.11 Å from the S. A 2-fold site of O is empty, 3.48 Å from the Si, 1.74 Å from the K and 1.12 Å from the S. The two empty sites are 1.61 Å apart.", "energy_eV": {"HSE06": -1863.564}, "of_which_Kumagai_Oba_correction_eV": 0.092, "nearest_atoms": ["Si 1.78 -1.31 -0.89", "K -1.12 -0.82 0.71", "S -0.44 1.63 -0.24", "O 1.91 0.22 -1.41", "O 1.59 -1.11 0.77", "O 0.17 -1.68 -1.25", "Si -0.67 2.30 1.62", "O -1.47 3.73 1.40", "O 0.71 -3.36 -3.12"]}], "search": {"charges_tried": [-3, -2, -1, 0, 1, 2, 3], "r2SCAN_relaxations_in_the_small_cell": 425, "r2SCAN_relaxations_in_the_main_cell": 46, "HSE06_relaxations": 14}, "host_crystal": {"lattice": "relaxed in r²SCAN", "primitive_cell_Å": ["4.9208 0.0000 0.0000", "-2.4604 4.2615 0.0000", "0.0000 0.0000 5.4165"], "atoms_Å": ["Si 2.3079 0.0000 3.6110", "Si -1.1539 1.9987 1.8055", "Si 1.3064 2.2628 0.0000", "O -1.0889 3.1153 2.9720", "O 0.3069 1.7608 1.1665", "O 0.7820 3.6469 4.7775", "O 3.2424 0.6146 2.4444", "O 1.3715 1.1462 4.2499", "O 2.7673 2.5007 0.6389"], "static_permittivity_in_r2SCAN_xx_yy_zz": [4.4, 4.4, 4.6], "supercells": {"small": {"atoms": 72, "nearest_image_Å": 10.1}, "main": {"atoms": 144, "nearest_image_Å": 13, "matrix": [[-2, 1, 0], [-2, -3, 0], [2, 1, 2]], "k_point": [0.23, -0.23, -0.25]}, "large": {"atoms": 288, "nearest_image_Å": 16.9}}}, "notes_on_the_results": {"notes_with_values_in_HSE06_unless_they_name_another_method": ["S_O–K_i(+2) was, in r²SCAN, 0.32 eV lower with its parts further apart, which isn't counted.", "S_O–K_i(+1) was, in r²SCAN, 0.21 eV lower with its parts further apart, which isn't counted.", "S_O–K_i(0) has more of the host's atoms off their sites than at +1, so its further carriers may be held by the rearranged host as much as by the defect.", "S_O–K_i(-1) has more of the host's atoms off their sites than at +1, so its further carriers may be held by the rearranged host as much as by the defect.", "S_O–K_i(+3) has a state in which atoms of the host have joined or left their sites, which isn't counted, whether the host or a guest holds the further holes. It would lie under the less positive charges for a Fermi level below 1.01 eV.", "S_O(+2) moves, in r²SCAN, by +0.23 eV in the large cell, so its energy isn't converged with the size.", "As the cell gives it, S_O would also take the charge -2 within 0.3 eV of the conduction band. That isn't counted, as those electrons may be the host's own, and so may those of any level as near to that band.", "S_O(-2) has a state in which atoms of the host have left their sites to take the further electrons, which isn't counted. It would lie under the more positive charges for a Fermi level above 7.66 eV.", "S_O(+2) has a state in which atoms of the host have joined or left their sites, which isn't counted, whether the host or a guest holds the further holes. It would lie under the less positive charges for a Fermi level below 0.45 eV. The state that is given lies 0.40 eV above it.", "S_O(+3) has a state in which atoms of the host have joined or left their sites, which isn't counted, whether the host or a guest holds the further holes. It would lie under the less positive charges for a Fermi level below 0.45 eV.", "S_O(+4) has a state in which atoms of the host have joined or left their sites, which isn't counted, whether the host or a guest holds the further holes. It would lie under the less positive charges for a Fermi level below 0.17 eV.", "K_i(-1) has more of the host's atoms off their sites than at +1, so its further carriers may be held by the rearranged host as much as by the defect."]}, "run_times": ["search of many r²SCAN relaxations, four at a time, in the small cell, 10 runs (72 to 73 atoms): 635 to 1,603 s each on 16 vCPUs (AMD EPYC).", "r²SCAN relaxation, in the main cell, 47 runs: 29 to 361 s each on 8 vCPUs (AMD EPYC, Intel Xeon).", "HSE06 band edges, in the primitive cell (9 atoms): 14 s on 32 vCPUs (AMD EPYC).", "r²SCAN band edges, in the primitive cell, 2 runs (9 atoms): 5 to 16 s each on 32 vCPUs (AMD EPYC).", "HSE06 relaxation, in the main cell, 15 runs: 5 to 13 s each on one H100.", "r²SCAN relaxation, in the large cell: 27 s on 32 vCPUs (AMD EPYC).", "r²SCAN relaxation, in the large cell, 3 runs: 8 to 9 s each on one H100.", "PBE0 relaxation, in the main cell, 4 runs: 5 to 7 s each on one H100.", "PBE0 band edges, in the primitive cell (9 atoms): 12 s on 32 vCPUs (AMD EPYC)."]}